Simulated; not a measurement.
{"formula": "RbTlB2Cl8", "space_group": "P-3", "property": "spin–orbit splittings at the band edges", "method": {"name": "r²SCAN with spin–orbit coupling", "program": "dft", "known_error": "In our tests on 11 semiconductors with no atom heavier than tellurium, r²SCAN's split-off energies were typically 5% under the measured ones (in Carrier and Wei, arXiv:cond-mat/0403409), while its gaps are usually too narrow, and its spin splittings have had only one test against measurement (Sakano et al., arXiv:1205.3005)."}, "notes": ["The bands, and so the gap, were made self-consistent with spin–orbit coupling, with no atom moved.", "The crystal has an inversion, which with time reversal keeps every level twofold, so no band's spins are split.", "The ground state's gap with the coupling is from another run, whose band edges were sought in another way.", "Coordinates of k are in the reciprocal axes of the conventional cell.", "The remaining notes are on the crystal's structure and ground state.", "Without spin–orbit coupling, the gap in r²SCAN+rVV10 of a halide of Tl or Pb is typically about 10% too narrow.", "With spin–orbit coupling a gap in r²SCAN+rVV10 is usually too narrow, so it needn't be nearer the real one than the gap without."], "values": {"r²SCAN_gap_without_the_coupling_eV": 5.55, "r²SCAN_gap_with_the_coupling_eV": 4.96, "valence_top_at": "near k = (0.1, 0.26, 0.17)", "conduction_bottom_at": "A", "valence_spin_splitting_meV": 0, "valence_spin_splitting_coefficient_α_eV_Å": 0, "conduction_spin_splitting_meV": 0, "conduction_spin_splitting_coefficient_α_eV_Å": 0}, "structure": {"cell": {"a": 6.048, "c": 10.085}, "sites": [["Rb", "1a", 0, 0, 0], ["Tl", "1b", 0, 0, 0.5], ["B", "2d", "1/3", "2/3", 0.2912], ["Cl", "2d", "1/3", "2/3", 0.4744], ["Cl", "6g", 0.0298, 0.3905, 0.2307]], "relaxed_in": "r²SCAN+rVV10", "starting_structure": "a calculated one from the Alexandria database"}, "ground_state": {"method": "r²SCAN+rVV10", "program": "dft", "energy_above_hull_meV_per_atom": 24, "magnetic_order": "none"}, "notes_on_the_results": {"notes": ["Without the coupling, the conduction edge at A has three levels within 558 meV. With it, the second pair of levels there lies 1.07 eV higher than the first, and the third 1.45 eV higher. The closest fit to one threefold level has a split-off energy of 1.16 eV. That doesn't count as a value, since levels so far apart may be unrelated, and fit by chance.", "Without the coupling, the valence edge isn't a threefold level that lies clear of the other bands, so it gets no split-off energy."]}, "run_times": {"this_property": ["r²SCAN single point, 2 runs (12 atoms): 8 s (36 k-points) and 16 s (150 k-points) on 4 vCPUs (Intel Xeon).", "r²SCAN single point with band energies, 3 runs (12 atoms, 36 k-points): from 14 s (bands at 21 k-points) to 16 s (bands at 51 k-points) on 4 vCPUs (Intel Xeon), summing to 45 s.", "r²SCAN+SOC single point with band energies (12 atoms, 36 k-points, with a search for the band edges over many further k-points): 9 s on 16 vCPUs (Intel Xeon).", "Together these used 7.0 vCPU-minutes."]}}